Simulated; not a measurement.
{"formula": "Na3Pm2AcS6", "space_group": "C2/m", "property": "refractive index and optical absorption", "method": {"name": "r²SCAN+rVV10 by independent particles, moved to HSE06's gap, without excitons, local fields, phonons or spin–orbit coupling", "program": "our DFT code", "known_error": "We have no test with 4f electrons held in the core, and in our tests on 54 other crystals with direct gaps over 1.2 eV, it missed the refractive index measured below the gap by 3% on average."}, "notes": ["The 4f electrons of Pm are held in the core, so every transition from or to them is missing, and the real crystal can absorb light below these onsets.", "The onsets share the error of HSE06's gap. In our tests on six semiconductors with 4f electrons in the core, HSE06's gap was narrower than the measured one, mostly an edge of absorption, by 0.35 eV on average and by up to 0.6.", "Coordinates of k are in the reciprocal axes of the conventional cell.", "The remaining notes are on the crystal's structure and ground state.", "Pm is calculated as trivalent, with its 4f electrons held in the core, so their moment and levels are left out. Its PAW file is pslibrary's, regenerated with an added f projector that was set by agreement with VASP.", "The gap in r²SCAN+rVV10 is usually too narrow, but the 4f levels that are left out, above all Pr's and Tb's, can really lie inside a wide gap, and make the real one narrower still.", "The ground state's values with spin–orbit coupling are our DFT code's without it, plus the changes that VASP finds in r²SCAN, since our DFT code can't add it with our PAW files that hold 4f electrons in the core."], "structure": {"cell": {"a": 7.218, "b": 12.507, "c": 7.014, "beta": 110.1}, "sites": [["Na", "2a", 0, 0, 0], ["Na", "4g", 0, 0.3326, 0], ["Pm", "4h", 0, 0.1668, 0.5], ["Ac", "2d", 0, 0.5, 0.5], ["S", "4i", 0.2336, 0, 0.7406], ["S", "8j", 0.2473, 0.1733, 0.262]], "relaxed_in": "r²SCAN+rVV10", "starting_structure": "a calculated one from the Alexandria database"}, "values": {"refractive_index_at_long_wavelengths": 2.22, "electronic_permittivity": 4.92, "refractive_index_at_589_nm": 2.33, "refractive_index_at_589_nm_by_polarisation": {"perpendicular to the ab plane": 2.24, "along b": 2.37, "along a": 2.37}, "birefringence_at_long_wavelengths": 0.109, "birefringence_at_589_nm": 0.13, "abbe_number": 15, "onset_of_direct_absorption_at_1_per_μm_eV": 3.76, "onset_above_band_gap_eV": 0.53, "onset_of_direct_absorption_at_10_per_μm_eV": 3.84, "direct_absorption_at_589_nm_per_μm": 0, "efficiency_of_an_ideal_solar_cell_0.5_μm_thick_by_direct_absorption_percent": 0.5}, "ground_state": {"method": "r²SCAN+rVV10", "program": "our DFT code", "energy_above_hull_meV_per_atom": 10, "magnetic_order_without_4f_moments": "none"}, "notes_on_the_results": {"notes": ["Every transition is moved up by 0.59 eV, which makes the least direct gap 3.49 eV, as in HSE06. The band gap in HSE06 is 3.22 eV, and without phonons nothing is absorbed between the two.", "The transition across r²SCAN+rVV10's least direct gap, at the zone-boundary point k = (0.5, 0.5, −0.5), is weak: its Kane energy 2|p|²/m is 0.04 eV, as a mean over polarisations. The first transition at that point whose mean Kane energy is 1 eV or more lies 0.31 eV higher.", "The polarisations' onsets lie close together: their spread, from where one reaches 1 per μm to where all do, is 0.03 eV.", "Up to 10 eV, the mean ε₂, smoothed by 0.1 eV, has peaks of 6.4 at 4.6 eV and 8.5 at 7.1 eV."]}, "run_times": {"this_property": ["Our DFT code, HSE06 single point with band energies (12 atoms, 36 k-points, bands at 4 k-points): 3.0 min on 16 vCPUs (Intel Xeon).", "Our DFT code, r²SCAN+rVV10 single point with independent-particle optics, 2 runs (12 atoms, 4×4×4 k-mesh): 78 s (1 k-point for the optics, 47 empty bands) and 23 min (77 empty bands, k·p interpolation between the k-points) on 4 vCPUs (Intel Xeon).", "Together these used 2.5 vCPU-hours."]}}